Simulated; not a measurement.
{"formula": "ZrNbMo", "space_group": "Imma", "property": "orbital make-up of the electronic states", "method": {"name": "r²SCAN, with Löwdin's projections of the states", "program": "our DFT code", "known_error": "In our tests on 61 crystals, our DFT code and VASP agreed within 0.05 eV on a centre and 1 point on a share nine times in ten, but another choice of orbitals often changes a share by 10 to 60% of itself, and typically moves a centre by 0.1 eV, or by 0.3 for an early metal's d and 0.7 for a metal's p."}, "notes": ["Our DFT code projects the states on free atoms' orbitals, made orthogonal by Löwdin's method, and our own script averages over energy, so counts and shares are approximate.", "A shell's centre is the mean energy of the middle 80% of its filled states, over all its element's atoms, and its marks are the means around their 10% and 90% points. Its count includes its share of the bonds, so a formally empty shell has one too.", "Energies are from the Fermi level, and states are counted down to −17 eV. A shell may have gaps between its marks, so its centre is a mean and needn't be a level. Weight in a distant band can pull a mark far out, and the centre too.", "Densities of states are of both spins, and are converged to about 5%, except beside narrow peaks and in dips. Those at the Fermi level are averaged over about 0.1 eV, so beside a steep edge they take in its tail.", "The rest of the states lies in shells that aren't named, such as most elements' outer s, or in no orbital, as between the atoms. Most metals' empty p shells aren't projected on, so their neighbours' counts and shares take in part of that weight."], "structure": {"cell": {"a": 5.361, "b": 5.581, "c": 7.688}, "sites": [["Zr", "4e", 0, 0.25, 0.6237], ["Nb", "4a", 0, 0, 0], ["Mo", "4c", 0.25, 0.25, 0.25]], "relaxed_in": "r²SCAN", "starting_structure": "a calculated one from the Alexandria database"}, "values": {"filled_shells": {"Zr 4d": {"electrons_per_atom": 2.9, "centre_eV": -1.23, "lower_mark_eV": -3.0, "upper_mark_eV": -0.2}, "Nb 4d": {"electrons_per_atom": 4.3, "centre_eV": -1.68, "lower_mark_eV": -3.3, "upper_mark_eV": -0.3}, "Mo 4d": {"electrons_per_atom": 5.3, "centre_eV": -1.8, "lower_mark_eV": -3.3, "upper_mark_eV": -0.5}}, "states_at_the_fermi_level_per_eV_per_atom": 0.92, "mean_states_per_eV_per_atom_in_ranges_from_the_fermi_level": {"−1.5 to 0 eV": 1.5, "−0.3 to 0 eV": 1.47, "0 to 0.3 eV": 0.63, "0 to 1.5 eV": 0.65}, "shares_at_the_fermi_level_percent": {"Nb 4d": 33, "Zr 4d": 31, "Mo 4d": 19, "the rest": 17}, "states_at_the_fermi_level_per_eV_per_atom_of_its_element": {"Zr 4d": 0.85, "Nb 4d": 0.92, "Mo 4d": 0.52}}, "ground_state": {"method": "r²SCAN", "program": "our DFT code", "energy_above_hull_meV_per_atom": 16, "magnetic_order": "none"}, "notes_on_the_results": {"notes": ["Within 1.5 eV of the Fermi level the density of states, per eV and atom and averaged over about 0.1 eV, is highest (1.81) at the lower end of that range. Within 1.5 eV of the Fermi level it is lowest (0.46) at +0.60 eV."]}, "run_times": {"this_property": ["Our DFT code, r²SCAN single point with density of states (6 atoms, 8×8×8 k-mesh, 15×15×15 k-mesh for the density of states): 23 s on 16 vCPUs (AMD EPYC)."]}}